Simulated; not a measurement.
{"formula": "MgGaRhO4", "space_group": "Imma", "property": "Bader charges", "method": {"name": "r²SCAN, with Bader's analysis of the density", "program": "our DFT code", "known_error": "In our tests on over 100 crystals, our DFT code's and VASP's mean charges of an element differed by 0.01 e in the median, and by about 0.3 e at most, in perchlorates, where our DFT code's match a calculation with all the electrons."}, "notes": ["Sites are numbered by element in the order of the structure's list, and are given only where an element's atoms differ by 0.05 e or more.", "A Bader charge is not an oxidation state: in a salt it's usually smaller, and in an alloy it also counts how the atoms share the space.", "Our own script averages the atoms' charges, and gives any maximum of the density on a bond between two like atoms of a non-metal or metalloid to those atoms."], "caution": "The crystal's structure or ground state is in some doubt; see the notes after the results.", "values": {"mean_charges_e": {"Mg": 1.76, "Ga": 1.92, "Rh": 1.34, "O": -1.26}, "charges_of_unlike_sites_e": {"O1": -1.33, "O2": -1.18}, "mean_basin_volumes_Å3": {"Mg": 4.4, "Ga": 9.0, "Rh": 11.5, "O": 12.1}}, "structure": {"cell": {"a": 5.859, "b": 5.975, "c": 8.351}, "sites": [["Mg", "4c", 0.25, 0.25, 0.25], ["Ga", "4e", 0, 0.25, 0.637], ["Rh", "4a", 0, 0, 0], ["O", "8h", 0, 0.0114, 0.2457], ["O", "8i", 0.2409, 0.25, 0.0006]], "relaxed_in": "r²SCAN", "starting_structure": "a calculated one from the Alexandria database"}, "ground_state": {"method": "r²SCAN", "program": "our DFT code", "energy_above_hull_meV_per_atom": 0, "magnetic_order": "none"}, "notes_on_the_results": {"notes": ["The remaining notes are on the crystal's structure and ground state.", "In our tests on compounds of Rh, Ir, Pd, Pt or Au with oxygen or a halogen, so narrow a gap in r²SCAN was typically 45 to 65% narrower than HSE06's, which may itself be too wide."]}, "run_times": {"this_property": ["Our DFT code, r²SCAN single point with Bader charges (14 atoms, 300 k-points): 16 s on 4 vCPUs (AMD EPYC)."]}}